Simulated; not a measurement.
{"formula": "Bi14MoO24", "space_group": "P1", "property": "surface energy and band edges", "of": {"face": "(1 0 0)", "terminations": ["O, with half a plane of O at 1.57 Å and MoO at 1.68 Å beneath it as cut", "half a plane of O, with Bi at 0.48 Å, O at 0.89 Å, Bi at 1.02 Å, O at 1.41 Å and Bi at 1.70 Å beneath it as cut"]}, "method": {"name": "r²SCAN on a slab", "program": "dft"}, "notes": ["The cut isn't flat, but goes round some atoms.", "The cut breaks 3.5 Bi–O (2.54 to 2.68 Å) bonds per nm², besides 11.8 Bi–O (2.73 to 3.03 Å) contacts, for the two new faces together.", "The slab's two sides differ, so its energy and stress are their means, and any pair of numbers is in the order of the terminations.", "The slab is bare and stoichiometric. A learned potential (PET-OMat) chose its cut.", "The values leave out spin–orbit coupling.", "The remaining notes are on the crystal's structure and ground state.", "With spin–orbit coupling a gap in r²SCAN is usually too narrow, so it needn't be nearer the real one than the gap without."], "caution": "Some of these results are doubtful; see the notes after them.", "values": {"mean_surface_energy_J_per_m2": null, "ionisation_energy_eV": null, "electron_affinity_eV": null}, "structure": {"cell": {"a": 8.767, "b": 8.793, "c": 10.585, "alpha": 65.77, "beta": 65.8, "gamma": 89.85}, "sites": [["Bi", "1a", 0, 0, 0], ["Bi", "1a", 0.0249, 0.4947, 0.6617], ["Bi", "1a", 0.1157, 0.9342, 0.3539], ["Bi", "1a", 0.1979, 0.4081, 0.9973], ["Bi", "1a", 0.25, 0.8349, 0.6611], ["Bi", "1a", 0.3368, 0.339, 0.3229], ["Bi", "1a", 0.4061, 0.8055, 0.0034], ["Bi", "1a", 0.5345, 0.7504, 0.318], ["Bi", "1a", 0.5992, 0.2128, -0.0007], ["Bi", "1a", 0.6788, 0.7156, 0.6681], ["Bi", "1a", 0.745, 0.1459, 0.3212], ["Bi", "1a", 0.8145, 0.6225, 0.9784], ["Bi", "1a", 0.9042, 0.0591, 0.6675], ["Bi", "1a", 0.942, 0.5545, 0.3175], ["Mo", "1a", 0.4839, 0.3031, 0.6315], ["O", "1a", 0.0099, 0.8743, 0.8229], ["O", "1a", 0.0727, 0.5807, 0.816], ["O", "1a", 0.0896, 0.399, 0.4183], ["O", "1a", 0.1386, 0.7688, 0.1698], ["O", "1a", 0.1646, 0.0316, 0.5088], ["O", "1a", 0.226, 0.7328, 0.5081], ["O", "1a", 0.2713, 0.209, 0.6973], ["O", "1a", 0.2882, 0.2733, 0.1709], ["O", "1a", 0.3545, 0.6484, 0.9067], ["O", "1a", 0.4717, 0.9462, 0.1619], ["O", "1a", 0.4674, 0.6065, 0.1565], ["O", "1a", 0.4873, 0.4663, 0.6887], ["O", "1a", 0.581, 0.3951, 0.4268], ["O", "1a", 0.5886, 0.9032, 0.4164], ["O", "1a", 0.5984, 0.1497, 0.7002], ["O", "1a", 0.645, 0.2733, 0.1527], ["O", "1a", 0.711, 0.8171, 0.8247], ["O", "1a", 0.769, 0.516, 0.8177], ["O", "1a", 0.7994, 0.7841, 0.1472], ["O", "1a", 0.8468, 0.1549, 0.9057], ["O", "1a", 0.8663, 0.9766, 0.5079], ["O", "1a", 0.9229, 0.6742, 0.5084], ["O", "1a", 0.9603, 0.0917, 0.1755], ["O", "1a", 0.9832, 0.4619, 0.1449]], "relaxed_in": "r²SCAN", "starting_structure": "a calculated one from the Materials Project", "slab": {"atoms": 117, "thickness_A": 23.5, "surface_cell": {"a": 8.79, "b": 10.58, "gamma": 65.8}}}, "ground_state": {"method": "r²SCAN", "program": "dft", "energy_above_hull_meV_per_atom": 0, "magnetic_order": "none"}, "notes_on_the_results": {"notes": ["As cut, the slab has an electric field inside, from a polar cut or from charge that passes between its sides, and it wasn't relaxed. Another termination of this face needn't have one. Such a field tilts a slab's levels, and makes its energy depend on its thickness. So its figures are unreliable, and none is given as a value.", "The remaining notes are on the crystal's structure and ground state.", "The ground state's band edges weren't searched for again with spin–orbit coupling, so its gap with that may be too wide.", "Without spin–orbit coupling, a wide gap in r²SCAN of an oxide of Bi is typically within about 10% of the measured edge of absorption."], "on_the_method": {"known_error": "None applies, since it gives no value."}}, "run_times": {"this_property": ["The learned potential PET-OMat, first guess at the structure, which DFT may not use (39 atoms): 19 s on 4 vCPUs (AMD EPYC).", "The learned potential PET-OMat, screening and relaxations of candidate slabs, 7 runs: from 2.2 min (at most 128 atoms, 1 face) to 11 min (at most 128 atoms, 12 faces) on 16 vCPUs, summing to 30 min.", "r²SCAN single point, 17 runs: from 23 s (39 atoms, 24 k-points) to 12 min (117 atoms, 42 k-points, cell with vacuum) on 16 vCPUs, summing to 51 min.", "r²SCAN single point, 4 runs: from 60 s (39 atoms, 20 k-points) to 6.8 min (117 atoms, 4 k-points, cell with vacuum) on 4 vCPUs (Intel Xeon), summing to 11 min.", "r²SCAN single point (117 atoms, 4 k-points, cell with vacuum): 5 s on one H100 GPU.", "r²SCAN relaxation in a fixed cell (117 atoms, 4 k-points, cell with vacuum, 10 steps): 8 s on one H100 GPU.", "r²SCAN relaxation in a fixed cell (117 atoms, 4 k-points, cell with vacuum, 10 steps): 2.5 min on 16 vCPUs (AMD EPYC).", "r²SCAN relaxation in a fixed cell, 2 runs (156 atoms, 4 k-points, cell with vacuum): 3.0 min (7 steps) and 4.0 min (8 steps) on 16 vCPUs (AMD EPYC).", "r²SCAN single point with band energies, 3 runs: from 15 s (39 atoms, 12 k-points, bands at 1 k-point) to 5.0 min (156 atoms, 4 k-points, bands at 14 k-points, cell with vacuum) on 16 vCPUs, summing to 9.8 min.", "HSE06 single point with band energies (39 atoms, 12 k-points, bands at 5 k-points): 72 s on 32 vCPUs (AMD EPYC).", "HSE06 single point, 2 runs (117 atoms, 2 k-points, cell with vacuum): 2.8 to 3.4 min each on 16 vCPUs (AMD EPYC).", "Together these used 30 vCPU-hours and 13 s of an H100.", "These runs were for 6 cuts of its faces together."]}}